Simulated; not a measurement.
{"formula": "C9H11ClN4", "space_group": "P-1", "property": "relaxed structure and formation energy", "method": {"name": "r²SCAN+rVV10", "program": "dft", "known_error": "On molecular and organic crystals with hydrogen in our tests, none with a Hubbard U, it put 14 formation energies 0.1 eV per atom below their measured enthalpies, and made volumes 5% too small, on average. Its competing phases and elements may have used any of our builds. Put on one zero, their energies agreed within 0.13 meV per atom in nine of ten, but about one magnetic run in fifty ended in another state."}, "notes": ["The hull is built from a list of measured and predicted phases of these elements, in the same method. Most of those were relaxed by a learned potential and then loosely by DFT, which in a few left the potential's cell as it was.", "The formation energy leaves out zero-point energy, which matters with so much hydrogen.", "The cohesive energy is relative to free atoms, and not to free molecules.", "An organic compound can lie far above the hull and still keep, since its bonds change only over high barriers.", "The groups are judged by their atoms' distances, and leave out bonds to metals.", "A label such as C1 counts that element's sites, in the structure's order.", "The formation energy is relative to graphite, H₂ molecules, N₂ molecules and Cl₂ molecules.", "Our list of phases has no other structure of this formula, so none was compared.", "In a crystal of molecules, the gap in r²SCAN+rVV10 was typically 35 to 45% narrower than by G₀W₀ in our tests."], "values": {"formation_energy_eV_per_atom": -0.057, "energy_above_hull_meV_per_atom": 252, "cohesive_energy_eV_per_atom": 4.68, "band_gap_eV": 3.13, "gap_is_direct": false, "least_direct_gap_eV": 3.14, "density_g_per_cm3": 1.44, "volume_Å3_per_atom": 9.69, "magnetic_order": "none", "covalent_groups_of_non_metals_per_formula_unit": {"C9H11ClN4": 1}, "dimensions_of_bonding": 0, "is_polar": false, "nearest_neighbours_Å": {"C–H": 1.09, "C–N": 1.16, "C–C": 1.41, "C–Cl": 1.73}, "neighbours": {"C1 and C4": "2 H at 1.09 Å (107 to 108° apart), 1 N at 1.46 Å and 1 C at 1.52 Å (N–C–C 111 to 112°)", "C2 and C8": "3 H at 1.09 Å and 1 C at 1.52 Å", "C3": "1 N at 1.16 Å and 1 C at 1.41 Å (N–C–C 178°)", "C5": "3 N (1 at 1.33 and 2 at 1.36 Å)", "C6": "1 H at 1.09 Å, 1 N at 1.31 Å and 1 C at 1.41 Å (N–C–C 123°)", "C7": "1 N at 1.30 Å, 1 C at 1.41 Å (N–C–C 124°) and 1 Cl at 1.73 Å", "C9": "3 C at 1.41 Å", "H1, H2, H3, H4, H5, H6, H7, H8, H9, H10 and H11": "1 C at 1.09 Å", "N1": "1 C at 1.16 Å", "N2": "3 C (1 at 1.33 and 2 at 1.46 Å)", "N3 and N4": "2 C at 1.30 to 1.36 Å (117° apart)", "Cl": "1 C at 1.73 Å"}, "lowest_mixture_of_other_formulas": [{"formula": "C", "share_of_atoms": 0.34}, {"formula": "NH3", "space_group": "P2_13", "share_of_atoms": 0.32, "formation_energy_eV_per_atom": -0.365, "structure_is_from": "the Materials Project"}, {"formula": "NH4Cl", "space_group": "P-43m", "share_of_atoms": 0.24, "formation_energy_eV_per_atom": -0.706, "structure_is_from": "the Materials Project"}, {"formula": "C3H6N6", "space_group": "P2_1/c", "share_of_atoms": 0.1, "formation_energy_eV_per_atom": -0.23}], "energy_above_that_mixture_meV_per_atom": 252}, "structure": {"cell": {"a": 6.87, "b": 7.187, "c": 10.362, "alpha": 96.48, "beta": 106.86, "gamma": 93.19}, "sites": [["C", "2i", -0.0025, 0.2708, 0.1816], ["C", "2i", 0.1071, 0.5586, 0.7834], ["C", "2i", 0.3067, 0.8192, 0.2815], ["C", "2i", 0.3097, 0.3771, 0.1235], ["C", "2i", 0.335, 0.2873, 0.3469], ["C", "2i", 0.3479, 0.7171, 0.5057], ["C", "2i", 0.3534, 0.2005, 0.5532], ["C", "2i", 0.3679, 0.2153, 0.0385], ["C", "2i", 0.4316, 0.7801, 0.4073], ["H", "2i", 0.0386, 0.8466, 0.7689], ["H", "2i", 0.05, 0.7747, 0.928], ["H", "2i", 0.0712, 0.5234, 0.6732], ["H", "2i", 0.0595, 0.4364, 0.8242], ["H", "2i", 0.1966, 0.4552, 0.0595], ["H", "2i", 0.1828, 0.6971, 0.4836], ["H", "2i", 0.2337, 0.1192, 0.9826], ["H", "2i", 0.272, 0.5881, 0.8244], ["H", "2i", 0.4356, 0.269, 0.9652], ["H", "2i", 0.4422, 0.4759, 0.1771], ["H", "2i", 0.4785, 0.1362, 0.1035], ["N", "2i", 0.1983, 0.8498, 0.1788], ["N", "2i", 0.2192, 0.3125, 0.2237], ["N", "2i", 0.2381, 0.2332, 0.436], ["N", "2i", 0.4591, 0.6828, 0.6252], ["Cl", "2i", 0.231, 0.1274, 0.6656]], "relaxed_in": "r²SCAN+rVV10", "before_relaxation": {"source": "a measured one from the Crystallography Open Database", "space_group": "P-1", "cell": {"a": 6.994, "b": 7.387, "c": 10.468, "alpha": 97.08, "beta": 106.87, "gamma": 92.78}, "sites": [["C", "2i", 0.0017, 0.2629, 0.187], ["C", "2i", 0.1014, 0.5707, 0.7777], ["C", "2i", 0.3041, 0.8106, 0.2802], ["C", "2i", 0.3074, 0.3641, 0.126], ["C", "2i", 0.3361, 0.2816, 0.3489], ["C", "2i", 0.3508, 0.7193, 0.5057], ["C", "2i", 0.3597, 0.2025, 0.5546], ["C", "2i", 0.3647, 0.2049, 0.0424], ["C", "2i", 0.4304, 0.7768, 0.4075], ["H", "2i", 0.0314, 0.8381, 0.767], ["H", "2i", 0.0486, 0.7781, 0.9115], ["H", "2i", 0.0593, 0.5354, 0.6796], ["H", "2i", 0.0646, 0.4691, 0.8204], ["H", "2i", 0.209, 0.4313, 0.0654], ["H", "2i", 0.2091, 0.7014, 0.4852], ["H", "2i", 0.2451, 0.1214, 0.9949], ["H", "2i", 0.2471, 0.6001, 0.8103], ["H", "2i", 0.4221, 0.2514, 0.9766], ["H", "2i", 0.428, 0.4495, 0.172], ["H", "2i", 0.4638, 0.1392, 0.1018], ["N", "2i", 0.1977, 0.8354, 0.1786], ["N", "2i", 0.2207, 0.3039, 0.2274], ["N", "2i", 0.2426, 0.2305, 0.4383], ["N", "2i", 0.4615, 0.6888, 0.625], ["Cl", "2i", 0.2419, 0.135, 0.668]]}}, "measured": ["Measured at 120 K: a = 6.994 Å, b = 7.387 Å, c = 10.468 Å, α = 97.08°, β = 106.87° and γ = 92.78° (Lee et al., The Journal of organic chemistry, 2015; COD 4031295). The relaxed volume is 5.3% smaller. In the measured cell, the relaxed fractional coordinates put every atom but H within 0.12 Å of its measured place, and every H within 0.26 Å. A measured place of H is often rough, above all where it was found with X-rays, which hardly see H and put it too near the atom that it is bonded to."], "notes_on_the_results": {"notes": ["DFT reaches this structure both by itself and after a learned potential has taken the relaxation's first steps. No distortion of lower symmetry was looked for, except any that an order of spins or orbitals brings, so the crystal may be unstable against one.", "Its volume ends 5% smaller than in the measured structure from which it began. The calculation leaves out thermal and zero-point expansion.", "The strongest bonds, judged by their lengths, form separate C₉H₁₁N₄Cl groups, and the shortest contact between those is H–H at 2.05 Å. Between atoms other than H it is N–N at 3.29 Å.", "No moments survive from a start with parallel spins.", "The band gap is indirect, from a point near k = (0.25, 0.42, −0.26) to the zone-boundary point k = (0.5, −0.5, 0). The least direct gap lies at a point near k = (−0.24, 0.49, 0.22). Here k is in the reciprocal axes of the conventional cell."]}, "run_times": {"relaxation_and_ground_state": ["The learned potential PET-MAD, first guess at the structure, which DFT may not use (50 atoms): 25 s on 4 vCPUs (Intel Xeon).", "r²SCAN+rVV10 single point, 2 runs (50 atoms, 24 k-points, spin-polarised): 15 to 20 s each on 16 vCPUs (AMD EPYC).", "r²SCAN+rVV10 relaxation, 4 runs (50 atoms): from 11 s (24 k-points, 2 steps) to 39 s (24 k-points, 17 steps) on 16 vCPUs (AMD EPYC), summing to 88 s.", "r²SCAN+rVV10 single point with band energies, 3 runs (50 atoms, 24 k-points): from 12 s (bands at 30 k-points) to 19 s (bands at 108 k-points) on 16 vCPUs (AMD EPYC), summing to 46 s.", "Together these used 47 vCPU-minutes."]}}